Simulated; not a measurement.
{"formula": "Ba2YBiO6", "space_group": "R-3", "property": "orbital make-up of the electronic states", "method": {"name": "r²SCAN, with Löwdin's projections of the states", "program": "our DFT code", "known_error": "In our tests on 61 crystals, our DFT code and VASP agreed within 0.05 eV on a centre and 1 point on a share nine times in ten, but another choice of orbitals often changes a share by 10 to 60% of itself, and typically moves a centre by 0.1 eV, or by 0.3 for an early metal's d and 0.7 for a metal's p."}, "notes": ["Our DFT code projects the states on free atoms' orbitals, made orthogonal by Löwdin's method, and our own script averages over energy, so counts and shares are approximate.", "A shell's centre is the mean energy of the middle 80% of its filled states, over all its element's atoms, and its marks are the means around their 10% and 90% points. Its count includes its share of the bonds, so a formally empty shell has one too.", "What a shell has below the lowest energy that is counted, as in the 2s bands of N, O and F, is left out, so its count can be short.", "Energies are from the valence-band top, and states are counted down to −12 eV, or −17 for Ba 5p and Bi 6s. A shell may have gaps between its marks, so its centre is a mean and needn't be a level. Weight in a distant band can pull a mark far out, and the centre too.", "The shares of the highest filled and the lowest empty state are means over any states that are degenerate with them. Those within 0.3 eV can differ, since a flatter band nearby can outweigh that state.", "The rest of the states lies in shells that aren't named, such as most elements' outer s, or in no orbital, as between the atoms. Most metals' empty p shells aren't projected on, so their neighbours' counts and shares take in part of that weight.", "The empty d shell of Ba is projected on for the shares, and not for the counts.", "The d shells of Ba and Y are wide enough to take in part of the neighbours' states, so their weight in the filled states can be too high.", "These states are calculated without spin–orbit coupling, which would split Ba 5p and Bi 6p.", "The remaining notes are on the crystal's structure and ground state.", "The gap in r²SCAN is typically 20 to 30% too narrow, by our tests."], "values": {"filled_shells": {"Ba 5p": {"electrons_per_atom": 5.9, "centre_eV": -10.47, "lower_mark_eV": -10.6, "upper_mark_eV": -10.0}, "Y 4d": {"electrons_per_atom": 1.3, "centre_eV": -2.05, "lower_mark_eV": -5.9, "upper_mark_eV": -1.0}, "Bi 6s": {"electrons_per_atom": 0.9, "centre_eV": -8.1, "lower_mark_eV": -8.4, "upper_mark_eV": -8.0}, "Bi 6p": {"electrons_per_atom": 1.1, "centre_eV": -3.49, "lower_mark_eV": -3.9, "upper_mark_eV": -2.9}, "O 2p": {"electrons_per_atom": 5.1, "centre_eV": -1.33, "lower_mark_eV": -3.7, "upper_mark_eV": -0.3}}, "shares_within_0.3_eV_of_the_valence_band_top_percent": {"O 2p": 95, "Ba 5d": 2, "the rest": 2}, "shares_within_0.3_eV_of_the_conduction_band_bottom_percent": {"O 2p": 45, "Bi 6s": 31, "Y 4d": 12, "Ba 5d": 1, "the rest": 11}, "shares_of_the_highest_filled_state_percent": {"O 2p": 96, "Ba 5d": 3, "Y 4d": 1, "the rest": 1}, "shares_of_the_lowest_empty_state_percent": {"O 2p": 41, "Bi 6s": 32, "Y 4d": 17, "Ba 5d": 1, "the rest": 9}}, "structure": {"cell": {"a": 6.09, "c": 14.818}, "sites": [["Ba", "6c", 0, 0, 0.2505], ["Y", "3a", 0, 0, 0], ["Bi", "3b", 0, 0, 0.5], ["O", "18f", 0.011, 0.4622, 0.2479]], "relaxed_in": "r²SCAN", "starting_structure": "a calculated one from the Alexandria database"}, "ground_state": {"method": "r²SCAN", "program": "our DFT code", "energy_above_hull_meV_per_atom": 0, "magnetic_order": "none"}, "notes_on_the_results": {"notes": ["The highest energy at which Ba 5p holds most of the states is −10.28 eV, and the next band begins 1.90 eV above that."]}, "run_times": {"this_property": ["Our DFT code, r²SCAN single point with density of states, 2 runs (10 atoms, 5×5×5 k-mesh, 11×11×11 k-mesh for the density of states): 13 to 16 s each on 16 vCPUs (AMD EPYC).", "Of these, the runs added for the analysis of the shells (methods run: r²SCAN) used 3.5 vCPU-minutes.", "Of these, the runs added for the analysis of the band edges (methods run: r²SCAN) used 4.3 vCPU-minutes.", "A calculation may also rest on runs that weren't added for it."]}}